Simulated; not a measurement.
{"material": "amorphous SiO₂/largely crystalline HfO₂ with an oxide layer of Ce, at 3.6×10¹⁴ cations/cm²", "family": "thinner and thicker dipole layers between amorphous silica and largely crystalline hafnia", "design": {"dopant": "Ce", "codopant": null, "share": 50, "cations": 4}, "added_cations_1e14_per_cm2": {"Ce": 3.63}, "method": "Learned potentials made this structure. NEP89 quenched the two films, and PET-MAD relaxed them, and then, with every mass set to 25 u, melted the middle of the stack at 5000 K, held it at 3200 K for 4.5 ps, cooled it to 1400 K in 9 ps and then to 100 K, and relaxed it. r²SCAN at 500 eV (PAW, Γ point, dipole correction) then relaxed it for up to 12 steps, towards 0.12 eV/Å. Atoms tagged 0 stayed where the potentials put them, and those tagged 2 moved as one body. The undoped stacks' and crystalline oxides' values were calculated beforehand in the DFT code, with the same PAW files. A threshold shift is the vacuum step of a blank, which is the same stack with a layer of HfO₂, less this stack's. The blank's layer has as many cations as this one. What HSE06 adds to the blank is taken from a blank with eight. No cell was tested for whether bonds still join the silica to the hafnia.", "check_against_measurements": "At this dose the method failed its check. With La, Al and Y, mean shifts from the blank were 0.165 V off, where predicting no shift gives 0.166, though the three came out in the measured order. From the stack with no layer, which wasn't the check's zero, they were 0.05 V off. The measured values were interpolated or scaled from other doses, and the other elements and quantities are unchecked at this one. No measured shift was compared for Ce.", "limits": "There is no silicon channel, gate metal or fixed charge, and the layer was put at the interface by hand. The potentials have no explicit long-range electrostatics. PET-MAD's energies favour large dipoles more than r²SCAN's do, so it probably exaggerates differences between layers. The slab's free faces can set its gap. The melt's height is fixed by an assumed volume for each oxide, which the added thickness mostly repeats.", "note": "This is one small glass. Its step scatters from glass to glass by 0.6 to 1.2 V, depending on the layer, so only the mean of many is a prediction. A state's shares are as the DFT code divides it among the atoms, and another division would give other shares.", "zero_of_the_shifts": "The blank only adds HfO₂ to HfO₂, which should shift nothing, yet its vacuum step lies 0.21 ± 0.05 V from that of the stack with no layer, for an unknown cause. So the zero of these shifts is unsure by about that much, and those from the blank were mostly more negative than the measured ones.", "threshold_shift_of_all_cells_V": {"mean": -0.343, "standard_error": 0.061, "cells": 125, "mean_from_the_stack_with_no_layer": -0.133}, "r2SCAN": {"vacuum_step_hafnia_less_silica_eV": -2.554, "slab_gap_eV": 1.459, "highest_filled_state_shares": {"O": 0.88, "Si": 0.02, "Hf": 0.01, "Ce": 0.09}, "lowest_empty_state_shares": {"O": 0.04, "Si": 0.0, "Hf": 0.0, "Ce": 0.96}, "threshold_shift_V": 0.955, "largest_force_left_eV_per_angstrom": 0.098, "dopants": {"Ce": {"effective_coordination_number": 4.14, "oxygen_bond_angstrom": 2.171, "share_of_its_oxygens_on_Si": 0.4, "share_of_its_oxygens_on_Hf": 0.67}}, "Si_O_Si_bridges": 40, "oxygens_on_one_Si": 16, "O_O_bonds": 0}, "structure_from_the_learned_potentials": {"cell_angstrom": [10.5, 10.5, 28.0], "elements": "O O Si O O Si O Si Si O O O Si O O O O O O O O O O Si O O O O O Si Si O Si Si O O O O Si O O O O Si Si O Si Si Si O O Si Si O Si O O O Si O O O Si O Si O O Si O O O Si O O Hf O O O Hf O Hf O O O O O O Hf O O Hf O O O O O Hf O Hf O Hf O Hf O Hf Hf O Hf Hf Hf O Hf O O Hf O O Hf O Hf O Hf O O O O O O O O Hf Hf O Hf O O O O Hf O Hf O O O O Ce O O Ce O Ce Ce O O O O", "tags": "101110010000011110111100011001100101111000100010100000101101001000011010121221211211122112111121122211222212222121212122112212211112111222211212111111111111", "positions_angstrom": [[6.315, 6.543, 10.794], [4.267, 9.809, 8.746], [3.074, 3.15, 10.356], [0.253, 4.151, 14.954], [2.544, 2.991, 11.842], [1.011, 0.326, 6.699], [6.202, 9.382, 6.826], [6.621, 10.354, 11.717], [4.406, 6.244, 7.167], [1.91, 1.123, 5.597], [3.037, 5.492, 7.558], [6.726, 3.792, 5.138], [10.164, 8.204, 6.586], [1.155, 6.547, 9.892], [2.643, 0.448, 12.924], [5.03, 10.093, 11.938], [8.333, 2.868, 11.688], [7.624, 4.59, 7.556], [2.71, 9.708, 10.692], [8.521, 1.085, 15.58], [4.312, 4.29, 10.46], [3.273, 1.597, 9.769], [8.337, 10.475, 7.816], [10.288, 6.881, 9.127], [7.386, 8.302, 8.865], [2.016, 3.854, 9.323], [7.332, 8.916, 11.33], [5.408, 3.419, 7.42], [9.9, 5.67, 8.121], [3.451, 9.776, 12.178], [2.979, 7.983, 14.748], [10.489, 1.35, 7.404], [3.357, 1.663, 6.124], [1.846, 6.669, 11.361], [8.288, 2.269, 6.484], [8.151, 9.458, 17.376], [3.495, 6.676, 11.114], [6.373, 8.037, 14.353], [7.497, 7.638, 10.315], [9.252, 4.658, 5.634], [2.946, 2.609, 7.405], [0.332, 9.541, 5.973], [3.439, 8.538, 13.285], [2.288, 4.052, 7.733], [7.985, 3.82, 6.166], [8.599, 2.178, 9.12], [7.576, 2.439, 10.334], [4.647, 9.438, 7.205], [2.938, 0.049, 9.296], [0.233, 6.815, 5.951], [1.908, 10.267, 7.923], [6.268, 4.406, 8.409], [8.918, 1.454, 7.722], [4.84, 5.424, 5.802], [0.45, 4.166, 16.531], [10.433, 8.205, 8.2], [3.28, 3.992, 14.616], [6.656, 3.684, 9.799], [7.622, 9.087, 7.479], [9.018, 7.017, 10.201], [4.16, 0.255, 6.352], [5.475, 5.844, 8.376], [1.421, 0.709, 13.951], [4.175, 7.852, 6.958], [10.364, 5.351, 6.589], [8.543, 8.26, 6.426], [1.026, 4.237, 6.732], [4.815, 5.696, 11.224], [3.886, 6.802, 15.422], [4.233, 2.712, 5.208], [6.766, 1.039, 10.598], [5.255, 3.833, 5.823], [10.286, 2.762, 17.269], [6.607, 0.815, 22.802], [3.898, 0.621, 16.31], [6.61, 4.315, 22.812], [1.356, 0.813, 22.802], [7.413, 0.36, 13.064], [2.651, 9.556, 22.433], [7.764, 1.119, 18.536], [6.787, 5.766, 18.674], [9.377, 2.563, 21.043], [5.271, 0.548, 14.955], [9.104, 7.956, 15.307], [0.33, 10.01, 13.966], [9.048, 7.815, 22.854], [6.655, 6.062, 20.85], [9.548, 7.862, 17.189], [7.588, 4.024, 18.188], [6.652, 9.565, 20.845], [1.497, 6.106, 18.738], [0.205, 5.727, 17.13], [5.604, 7.849, 19.122], [5.388, 0.748, 19.271], [6.656, 2.571, 20.848], [0.141, 0.901, 19.18], [6.264, 2.606, 18.641], [1.404, 6.059, 20.85], [2.654, 2.559, 22.436], [6.608, 7.816, 22.803], [4.342, 7.702, 17.312], [1.976, 3.765, 17.121], [7.903, 9.562, 22.428], [4.124, 9.558, 21.043], [10.49, 0.813, 21.328], [7.904, 2.561, 22.432], [0.182, 9.671, 17.231], [7.904, 6.062, 22.435], [2.652, 6.057, 22.438], [10.489, 7.812, 21.329], [3.797, 7.809, 22.86], [9.31, 0.792, 17.358], [3.802, 4.307, 22.862], [0.317, 7.783, 19.086], [5.238, 7.809, 21.332], [2.827, 8.231, 18.56], [4.126, 6.059, 21.049], [10.447, 8.06, 13.659], [1.355, 7.809, 22.805], [10.493, 4.312, 21.333], [3.23, 9.098, 15.961], [1.534, 9.671, 18.72], [9.048, 0.809, 22.854], [9.375, 9.563, 21.037], [5.383, 9.57, 17.14], [3.796, 0.804, 22.856], [1.406, 2.569, 20.849], [1.444, 7.464, 14.796], [3.265, 5.908, 17.898], [4.894, 2.421, 17.076], [1.731, 3.83, 13.415], [5.243, 4.311, 21.336], [0.668, 4.333, 19.315], [1.356, 2.494, 18.692], [8.924, 6.818, 12.949], [4.128, 2.562, 21.049], [1.402, 9.56, 20.846], [9.052, 4.31, 22.856], [5.238, 0.809, 21.33], [5.734, 6.117, 17.02], [6.601, 9.718, 18.736], [1.359, 4.312, 22.811], [5.275, 4.295, 19.265], [9.376, 6.062, 21.046], [2.579, 0.859, 18.185], [7.149, 6.141, 13.559], [5.272, 5.39, 12.74], [7.707, 4.067, 14.288], [8.722, 2.437, 13.743], [1.118, 7.938, 12.045], [4.136, 4.524, 16.355], [6.966, 9.808, 15.073], [2.196, 1.08, 15.352], [1.477, 5.442, 12.363], [8.256, 7.002, 18.334], [0.58, 2.044, 13.476]]}, "structure_after_r2SCAN": {"cell_angstrom": [10.5, 10.5, 28.0], "elements": "O O Si O O Si O Si Si O O O Si O O O O O O O O O O Si O O O O O Si Si O Si Si O O O O Si O O O O Si Si O Si Si Si O O Si Si O Si O O O Si O O O Si O Si O O Si O O O Si O O Hf O O O Hf O Hf O O O O O O Hf O O Hf O O O O O Hf O Hf O Hf O Hf O Hf Hf O Hf Hf Hf O Hf O O Hf O O Hf O Hf O Hf O O O O O O O O Hf Hf O Hf O O O O Hf O Hf O O O O Ce O O Ce O Ce Ce O O O O", "tags": "101110010000011110111100011001100101111000100010100000101101001000011010121221211211122112111121122211222212222121212122112212211112111222211212111111111111", "positions_angstrom": [[6.281, 6.554, 10.804], [4.267, 9.809, 8.746], [3.061, 3.15, 10.338], [0.087, 4.151, 14.855], [2.528, 3.015, 11.829], [1.011, 0.326, 6.699], [6.202, 9.382, 6.826], [6.53, 10.366, 11.67], [4.406, 6.244, 7.167], [1.91, 1.123, 5.597], [3.037, 5.492, 7.558], [6.726, 3.792, 5.138], [10.164, 8.204, 6.586], [1.164, 6.548, 9.862], [2.492, 0.456, 12.85], [4.941, 10.109, 11.924], [8.285, 2.854, 11.667], [7.624, 4.59, 7.556], [2.651, 9.699, 10.648], [8.297, 1.127, 15.52], [4.287, 4.306, 10.442], [3.271, 1.592, 9.775], [8.337, 10.475, 7.816], [10.288, 6.881, 9.127], [7.386, 8.302, 8.865], [1.992, 3.845, 9.318], [7.266, 8.937, 11.312], [5.408, 3.419, 7.42], [9.9, 5.67, 8.121], [3.353, 9.799, 12.138], [2.787, 8.03, 14.696], [10.489, 1.35, 7.404], [3.357, 1.663, 6.124], [1.802, 6.699, 11.341], [8.288, 2.269, 6.484], [7.937, 9.497, 17.31], [3.451, 6.694, 11.131], [6.195, 8.057, 14.353], [7.485, 7.641, 10.315], [9.252, 4.658, 5.634], [2.946, 2.609, 7.405], [0.332, 9.541, 5.973], [3.314, 8.578, 13.26], [2.288, 4.052, 7.733], [7.985, 3.82, 6.166], [8.599, 2.178, 9.12], [7.544, 2.425, 10.304], [4.647, 9.438, 7.205], [2.929, 0.053, 9.272], [0.233, 6.815, 5.951], [1.908, 10.267, 7.923], [6.268, 4.406, 8.409], [8.918, 1.454, 7.722], [4.84, 5.424, 5.802], [0.253, 4.196, 16.433], [10.433, 8.205, 8.2], [3.108, 4.016, 14.566], [6.634, 3.682, 9.799], [7.622, 9.087, 7.479], [9.009, 7.019, 10.192], [4.16, 0.255, 6.352], [5.475, 5.844, 8.376], [1.243, 0.741, 13.832], [4.175, 7.852, 6.958], [10.364, 5.351, 6.589], [8.543, 8.26, 6.426], [1.026, 4.237, 6.732], [4.768, 5.71, 11.211], [3.674, 6.838, 15.37], [4.233, 2.712, 5.208], [6.7, 1.044, 10.552], [5.255, 3.833, 5.823], [10.066, 2.804, 17.166], [6.371, 0.876, 22.707], [3.676, 0.679, 16.23], [6.374, 4.375, 22.716], [1.119, 0.874, 22.707], [7.286, 0.391, 13.029], [2.415, 9.616, 22.338], [7.507, 1.169, 18.424], [6.565, 5.81, 18.584], [9.141, 2.624, 20.948], [5.026, 0.62, 14.869], [8.924, 7.994, 15.195], [0.122, 10.073, 13.835], [8.812, 7.876, 22.759], [6.419, 6.122, 20.755], [9.326, 7.921, 17.082], [7.309, 4.071, 18.012], [6.416, 9.625, 20.75], [1.257, 6.177, 18.644], [0.012, 5.762, 17.014], [5.367, 7.905, 19.034], [5.14, 0.805, 19.182], [6.42, 2.632, 20.753], [-0.098, 0.957, 19.088], [6.017, 2.657, 18.548], [1.167, 6.12, 20.755], [2.418, 2.619, 22.341], [6.371, 7.877, 22.708], [4.104, 7.756, 17.259], [1.768, 3.789, 17.035], [7.667, 9.622, 22.333], [3.887, 9.618, 20.948], [10.253, 0.873, 21.233], [7.668, 2.622, 22.337], [-0.038, 9.728, 17.127], [7.668, 6.122, 22.34], [2.416, 6.117, 22.342], [10.253, 7.872, 21.234], [3.561, 7.87, 22.765], [9.084, 0.832, 17.286], [3.566, 4.368, 22.767], [0.06, 7.845, 18.992], [5.002, 7.87, 21.237], [2.56, 8.256, 18.491], [3.89, 6.12, 20.954], [10.293, 8.119, 13.545], [1.119, 7.869, 22.71], [10.256, 4.373, 21.238], [3.009, 9.139, 15.917], [1.291, 9.726, 18.621], [8.812, 0.87, 22.758], [9.139, 9.624, 20.942], [5.157, 9.637, 17.059], [3.56, 0.864, 22.76], [1.17, 2.629, 20.754], [1.248, 7.534, 14.736], [3.033, 5.954, 17.827], [4.654, 2.479, 16.997], [1.6, 3.844, 13.327], [5.007, 4.372, 21.241], [0.426, 4.392, 19.217], [1.128, 2.55, 18.597], [8.801, 6.892, 12.825], [3.892, 2.622, 20.954], [1.166, 9.62, 20.751], [8.815, 4.371, 22.761], [5.001, 0.87, 21.235], [5.504, 6.178, 16.949], [6.364, 9.783, 18.639], [1.123, 4.372, 22.715], [5.04, 4.348, 19.173], [9.14, 6.122, 20.951], [2.341, 0.906, 18.109], [7.046, 6.197, 13.524], [5.198, 5.396, 12.735], [7.618, 4.144, 14.246], [8.601, 2.472, 13.716], [1.038, 7.965, 11.998], [3.943, 4.596, 16.292], [6.734, 9.861, 14.997], [1.979, 1.113, 15.252], [1.381, 5.481, 12.332], [8.035, 7.011, 18.194], [0.432, 2.083, 13.335]]}, "run_times": ["melt and quench of 2 cells with the learned potential PET-MAD, 64 runs (156 atoms): 2,606 to 5,207 s each on 4 vCPUs (AMD EPYC, Intel Xeon).", "r²SCAN relaxation, 128 runs (156 atoms): 310 to 4,120 s each on 16 vCPUs (AMD EPYC, Intel Xeon).", "HSE06 single point, 4 runs (156 atoms): 414 to 1,351 s each on 16 vCPUs (AMD EPYC)."]}